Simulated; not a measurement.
{"formula": "PbMgBr4", "space_group": "P2/m", "property": "Bader charges", "method": {"name": "r²SCAN+rVV10, with Bader's analysis of the density", "program": "our DFT code", "known_error": "In our tests on over 100 crystals, our DFT code's and VASP's mean charges of an element differed by 0.01 e in the median, and by about 0.3 e at most, in perchlorates, where our DFT code's match a calculation with all the electrons."}, "notes": ["Sites are numbered by element in the order of the structure's list, and are given only where an element's atoms differ by 0.05 e or more.", "A Bader charge is not an oxidation state: in a salt it's usually smaller, and in an alloy it also counts how the atoms share the space.", "Our own script averages the atoms' charges, and gives any maximum of the density on a bond between two like atoms of a non-metal or metalloid to those atoms.", "The values leave out spin–orbit coupling.", "The remaining notes are on the crystal's structure and ground state.", "Without spin–orbit coupling, the gap in r²SCAN+rVV10 of a halide of Tl or Pb is typically about 10% too narrow.", "With spin–orbit coupling a gap in r²SCAN+rVV10 is usually too narrow, so it needn't be nearer the real one than the gap without."], "values": {"mean_charges_e": {"Pb": 1.17, "Mg": 1.72, "Br": -0.72}, "charges_of_unlike_sites_e": {"Br1": -0.77, "Br2": -0.67}, "mean_basin_volumes_Å3": {"Pb": 25.1, "Mg": 6.1, "Br": 38.1}}, "structure": {"cell": {"a": 6.259, "b": 4.022, "c": 7.349, "beta": 92.25}, "sites": [["Pb", "1a", 0, 0, 0], ["Mg", "1f", 0, 0.5, 0.5], ["Br", "2m", 0.2384, 0, 0.364], ["Br", "2n", 0.2627, 0.5, 0.8004]], "relaxed_in": "r²SCAN+rVV10", "starting_structure": "a calculated one from the Alexandria database"}, "ground_state": {"method": "r²SCAN+rVV10", "program": "our DFT code", "energy_above_hull_meV_per_atom": 48, "magnetic_order": "none"}, "run_times": {"this_property": ["Our DFT code, r²SCAN+rVV10 single point with Bader charges (6 atoms, 210 k-points): 32 s on 4 vCPUs (Intel Xeon)."]}}